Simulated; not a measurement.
{"formula": "SrCa2RhO5", "space_group": "Immm", "property": "lattice thermal conductivity", "of": {"temperature_K": 300}, "method": {"name": "harmonic phonons by finite displacements in r²SCAN", "program": "Our DFT code for the forces and phonopy 4.13 for the interpolation, with our own scripts for the force constants and sums", "known_error": "In our tests of r²SCAN, 11 of 136 crystals with a measured structure had an imaginary mode, and in 7 crystals whose lowest mode was at 20i to 73i cm⁻¹, VASP's lay within 9 cm⁻¹ of it."}, "notes": ["The modes are counted in a larger cell than the crystal's primitive one, and each wave holds several of the crystal's own. So Γ, the zone's boundary and a wave that doubles the cell are here the larger cell's, and no frequency counts as the crystal's value at one of those.", "Wavevectors q are in the reciprocal axes of the conventional cell.", "The remaining notes are on the crystal's structure and ground state.", "r²SCAN can choose the wrong magnetic order, or give one to a crystal that really has none."], "caution": "The crystal's structure or ground state is in some doubt; see the notes after the results.", "values": {"conductivity_W_per_m_K": null}, "structure": {"cell": {"a": 3.717, "b": 5.712, "c": 11.269}, "sites": [["Sr", "2a", 0, 0, 0], ["Ca", "4j", 0.5, 0, 0.2865], ["Rh", "2c", 0.5, 0.5, 0], ["O", "2d", 0.5, 0, 0.5], ["O", "8l", 0, 0.2428, 0.3678]], "relaxed_in": "r²SCAN", "starting_structure": "a calculated one from the Alexandria database"}, "ground_state": {"method": "r²SCAN", "program": "our DFT code", "energy_above_hull_meV_per_atom": 39, "magnetic_order": "antiferromagnetic"}, "notes_on_the_results": {"notes": ["No conductivity was calculated, since the Boltzmann equation needs every phonon to be real.", "There are imaginary modes at 4 of the 6 wavevectors that were calculated. The lowest calculated mode is 106i cm⁻¹ at q = (0, 1/2, 1/2). It has 99% of its kinetic energy on O. O moves furthest. So the crystal would distort at 0 K, unless zero-point motion prevents it. Heat can make such a structure stable, which harmonic phonons can't show.", "The remaining notes are on the crystal's structure and ground state.", "In its magnetic order, a distortion shifts atoms by up to 0.03 Å, which is averaged out in the structure that is given.", "Without a U, the gap in r²SCAN of a compound with moments on an open d shell can be several times too narrow.", "The ground state leaves out spin–orbit coupling, which is strong on Rh, and can change or remove the moments, and with them the order and any gap."]}, "run_times": {"this_property": ["Our DFT code, r²SCAN single point, 144 runs (spin-polarised): from 83 s (36 atoms, 128 k-points) to 6.8 min (72 atoms, 64 k-points) on 16 vCPUs (AMD EPYC), summing to 7.4 h.", "Our DFT code, PBEsol+U single point, 6 runs (36 atoms, 24 k-points, spin-polarised): 27 to 63 s each on 4 vCPUs (AMD EPYC), summing to 4.5 min.", "Our DFT code, PBEsol+U single point, 2 runs (36 atoms, spin-polarised): 27 s (108 k-points) and 31 s (96 k-points) on 16 vCPUs (AMD EPYC).", "Our DFT code, PBEsol+U search for the lowest filling of the orbitals (36 atoms, 9 k-points, spin-polarised, light settings): 4.6 min on 4 vCPUs (AMD EPYC).", "Our DFT code, PBEsol+U relaxation (36 atoms, 42 k-points, spin-polarised, 7 steps): 36 s on 16 vCPUs (AMD EPYC).", "Our DFT code, PBEsol+U single point with band energies, 3 runs (36 atoms, 108 k-points, spin-polarised): from 40 s (bands at 32 k-points) to 62 s (bands at 79 k-points) on 16 vCPUs (AMD EPYC), summing to 2.5 min.", "phonopy, phonon spectrum and thermal properties from given force constants (18 atoms): 3 s on 4 vCPUs (AMD EPYC).", "phonopy, phonon density of states from given force constants (18 atoms): 2 s on 4 vCPUs (AMD EPYC).", "Together these used 120 vCPU-hours."]}}